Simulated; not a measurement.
{"formula": "K3FeO2", "space_group": "P4_12_12", "property": "orbital make-up of the electronic states", "method": {"name": "r²SCAN, with Löwdin's projections of the states", "program": "our DFT code", "known_error": "In our tests on 61 crystals, our DFT code and VASP agreed within 0.05 eV on a centre and 1 point on a share nine times in ten, but another choice of orbitals often changes a share by 10 to 60% of itself, and typically moves a centre by 0.1 eV, or by 0.3 for an early metal's d and 0.7 for a metal's p."}, "notes": ["Our DFT code projects the states on free atoms' orbitals, made orthogonal by Löwdin's method, and our own script averages over energy, so counts and shares are approximate.", "A shell's centre is the mean energy of the middle 80% of its filled states, over all its element's atoms, and its marks are the means around their 10% and 90% points. Its count includes its share of the bonds, so a formally empty shell has one too.", "What a shell has below the lowest energy that is counted, as in the 2s bands of N, O and F, is left out, so its count can be short.", "Energies are from the valence-band top, and states are counted down to −12 eV, or −17 for K 3p. A shell may have gaps between its marks, so its centre is a mean and needn't be a level. Weight in a distant band can pull a mark far out, and the centre too.", "The shares of the highest filled and the lowest empty state are means over any states that are degenerate with them. Those within 0.3 eV can differ, since a flatter band nearby can outweigh that state.", "The remaining notes are on the crystal's structure and ground state.", "A real form can lie above another if it is made at high pressure or temperature. DFT can also misrank two forms, as r²SCAN puts rutile above anatase, and hcp Co above bcc.", "r²SCAN can choose the wrong magnetic order, or give one to a crystal that really has none.", "r²SCAN puts the magnetic metals Cr, Fe and Co too low in energy beside many of their compounds, so this crystal's energy above the hull may be too high."], "caution": "Some of these results are doubtful; see the notes after them.", "values": {"filled_shells": {"K 3p": {"electrons_per_atom": 5.9, "centre_eV": -14.65, "lower_mark_eV": -15.2, "upper_mark_eV": -14.4}, "Fe 3d": {"electrons_per_atom": 6.4, "centre_eV": -2.02, "lower_mark_eV": -4.5, "upper_mark_eV": -0.1}, "O 2p": {"electrons_per_atom": 5.2, "centre_eV": -3.14, "lower_mark_eV": -4.6, "upper_mark_eV": -1.7}}, "shares_within_0.3_eV_of_the_valence_band_top_percent": {"Fe 3d": 94, "the rest": 6}, "shares_within_0.3_eV_of_the_conduction_band_bottom_percent": {"Fe 3d": 27, "O 2p": 7, "the rest": 65}, "shares_of_the_highest_filled_state_percent": {"Fe 3d": 94, "the rest": 6}, "shares_of_the_lowest_empty_state_percent": {"O 2p": 8, "Fe 3d": 7, "the rest": 85}}, "structure": {"cell": {"a": 6.087, "c": 14.367}, "sites": [["K", "4a", 0.0112, 0.0112, 0], ["K", "8b", 0.0041, 0.4962, 0.625], ["Fe", "4a", 0.5002, 0.5002, 0], ["O", "8b", 0.2053, 0.2064, 0.2477]], "relaxed_in": "r²SCAN", "starting_structure": "a measured one from the Crystallography Open Database"}, "ground_state": {"method": "r²SCAN", "program": "our DFT code", "energy_above_hull_meV_per_atom": 36, "magnetic_order": "antiferromagnetic"}, "notes_on_the_results": {"notes": ["The highest energy at which K 3p holds most of the states is −14.33 eV, and the next band begins 9.20 eV above that.", "The rest of the states lies in shells that aren't named, such as most elements' outer s, or in no orbital, as between the atoms. At the conduction-band bottom it is so large that the named shells are a poor description. Most metals' empty p shells aren't projected on, so their neighbours' counts and shares take in part of that weight.", "The remaining notes are on the crystal's structure and ground state.", "Another structure of this formula, one built by analogy with a form of K₃CoO₂, in space group Pnma, lies 11 meV per atom below the crystal.", "Without a U, the gap in r²SCAN of a compound with moments on an open d shell can be several times too narrow."]}, "run_times": {"this_property": ["Our DFT code, r²SCAN single point with density of states (24 atoms, 48 k-points, 324-point k-mesh for the density of states, spin-polarised): 3.0 min on 16 vCPUs (AMD EPYC)."]}}